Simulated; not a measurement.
{"guest": "Br", "face": "Pt(111)", "about": "Br in place of Pt, from the face inwards. That bears on whether it gathers at the face of a growing film of Pt, or is buried in it.", "method": "Plane-wave PAW DFT in VASP 6.6.1, with its usual datasets at 450 eV. rev-vdW-DF2 made the structures, from the proposals of the learned potential PET-MAD. RPBE, BEEF-vdW and r²SCAN+rVV10 are single points on those, with all lengths scaled to each one's own lattice. The face is an ideal one, in a small cell with no other defect, and energies are electronic unless they say otherwise. The slab is Pt42, 11.4 Å thick with its lowest 14 atoms held, in a cell of 0.47 nm² by 24.9 Å. Its k-mesh is 3×3 for structures and 5×5 for energies, which are extrapolated from a Gaussian smearing of 0.2 eV, and have a dipole correction. The slab's runs have no spin, and each state was tested for a magnet from one start in rev-vdW-DF2. Against rev-vdW-DF2's, lengths are +1.0% in RPBE, +1.1% in BEEF-vdW, -0.4% in r²SCAN+rVV10. The guest is counted from HBr less ½ H2, in the gas, and the atom that it replaces from solid Pt.", "search": "One Pt atom was replaced in each of 3 of its planes. At each site, PET-MAD relaxed 32 starts up to 1.5 Å off the site, and DFT the lowest one or two that stayed within 2.4 Å of it and left the other atoms on theirs. Any structure in which whole planes of the film had slid was set aside, even if lower, since these values are for the unfaulted film. The guest may be lower between the atoms, on top of the face, or where a neighbour has filled the site, none of which is sought here, and nor is any barrier.", "known_errors": ["Our check against measurements, mostly quoted ones, had only lone atoms in pure metals, with no halogen and only two on a lattice site. It added the interstitials' zero-point energies. For the deepest H's energy against the enthalpy of solution in the bulk, in 14 cases (H), rev-vdW-DF2 was off by a mean 0.11 eV (24% of their mean size), and by 21% in the changes between them, which met our mark. The first figure is 42% in RPBE, 52% in BEEF-vdW and 23% in r²SCAN+rVV10. For the face's state against the deepest, beside the enthalpy of segregation, in 15 cases (C, S, Si and H), rev-vdW-DF2 was off by a mean 0.29 eV (23% of their mean size), and by 56% in the changes between them, which missed our mark. The first figure is 25% in RPBE, 25% in BEEF-vdW and 30% in r²SCAN+rVV10. Those on a lattice site were off by 0.70 eV (50%) and 0.75 eV (79%), against measurements that we had marked beforehand as weak.", "In random samples, the differences between a case's states and tops moved by a mean 0.01 eV (1% of their mean size) and at most 0.10 eV, in 174 cases, with two more k-points each way in rev-vdW-DF2. Lone atoms' formation energies then moved by a mean 0.01 eV (1% of their mean size) and at most 0.14 eV, in 171 cases. The Bader charges' grid wasn't tested.", "Our DFT code, a second code with its own datasets, differed on the energies between states and tops by a mean 0.02 eV (1% of their mean size) and at most 0.14 eV, in 122 cases, and in r²SCAN+rVV10 by a mean 0.02 eV (1% of their mean size) and at most 0.15 eV, in 122 cases. It didn't repeat the formation energies.", "On lattice sites, a larger slab moved those differences in rev-vdW-DF2 by a mean 0.11 eV (13% of their mean size) and at most 0.53 eV, in 18 cases, and the formation energies by a mean 0.09 eV (5% of their mean size) and at most 0.59 eV, in 20 cases.", "Between the atoms, a larger slab moved those differences in rev-vdW-DF2 by a mean 0.08 eV (4% of their mean size) and at most 0.37 eV, in 9 cases, and the formation energies by a mean 0.05 eV (4% of their mean size) and at most 0.20 eV, in 9 cases.", "With three times the starts, on the same potential, 1 of 119 states and 1 of 15 tops were new or over 0.05 eV lower."], "sites": [{"site_under_the_outermost_atoms_Å": 0.0, "outcome": "No minimum was found with the guest on that site. DFT's starts ended 3 with the guest over 2.4 Å from the site."}, {"site_under_the_outermost_atoms_Å": 2.3, "the_guest_lies": "in the site", "formation_energy_eV": {"rev-vdW-DF2": 2.52, "RPBE": 3.15, "BEEF-vdW": 2.72, "r²SCAN+rVV10": 2.88, "range": "0.63 eV, 22% of their mean size", "signs": "agree"}, "energy_over_that_at_4.6_Å_eV": {"rev-vdW-DF2": -0.32, "RPBE": -0.31, "BEEF-vdW": -0.28, "r²SCAN+rVV10": -0.38, "range": "0.10 eV, 31% of their mean size", "signs": "agree"}, "in_rev-vdW-DF2": {"move_off_the_site_Å": 0.41, "height_over_the_clean_face's_outermost_atoms_Å": -1.99, "nearest_neighbours_Å": {"Pt": [2.58, 2.63, 2.64, 2.76, 2.78, 2.85, 2.85, 2.99, 3.0, 3.03, 3.04]}, "bader_charge_e": 0.14, "largest_move_of_a_film_atom_Å": 0.2, "it_and_its_neighbours_Å": "Br 0.00 0.00 -1.99; Pt -0.44 1.30 0.20; Pt -2.06 1.61 -2.30; Pt 0.68 2.53 -2.30; Pt -0.98 -1.54 0.08; Pt 1.74 -0.59 0.09; Pt 2.75 0.64 -2.30; Pt -2.58 -1.19 -2.29; Pt -1.49 0.07 -4.58; Pt 1.15 0.98 -4.58; Pt -0.41 -2.99 -2.29; Pt 2.19 -2.08 -2.28"}}, {"site_under_the_outermost_atoms_Å": 4.6, "the_guest_lies": "in the site", "formation_energy_eV": {"rev-vdW-DF2": 2.84, "RPBE": 3.47, "BEEF-vdW": 3.0, "r²SCAN+rVV10": 3.26, "range": "0.63 eV, 20% of their mean size", "signs": "agree"}, "in_rev-vdW-DF2": {"move_off_the_site_Å": 0.32, "height_over_the_clean_face's_outermost_atoms_Å": -4.26, "nearest_neighbours_Å": {"Pt": [2.64, 2.65, 2.65, 2.82, 2.82, 2.83, 2.83, 2.83, 2.83, 3.05, 3.05, 3.05]}, "bader_charge_e": 0.12, "largest_move_of_a_film_atom_Å": 0.12, "it_and_its_neighbours_Å": "Br 0.00 0.00 -4.26; Pt 1.63 -0.31 -2.20; Pt -1.09 -1.25 -2.20; Pt -0.55 1.58 -2.20; Pt 2.11 -1.84 -4.57; Pt -2.66 -0.90 -4.57; Pt 0.54 2.76 -4.57; Pt -0.55 -2.75 -4.57; Pt 2.66 0.91 -4.57; Pt -2.12 1.86 -4.57; Pt 0.53 -1.52 -6.84; Pt -1.58 0.31 -6.84; Pt 1.05 1.22 -6.84"}}], "run_times": ["rev-vdW-DF2 single points on a crystal at several volumes in VASP (1 atoms): 353 s on 16 vCPUs (Intel Xeon).", "RPBE single points on a crystal at several volumes in VASP (1 atoms): 21 s on 16 vCPUs (AMD EPYC).", "BEEF-vdW single points on a crystal at several volumes in VASP (1 atoms): 467 s on 16 vCPUs (AMD EPYC).", "r²SCAN+rVV10 single points on a crystal at several volumes in VASP (1 atoms): 132 s on 16 vCPUs (AMD EPYC).", "a search with the learned potential PET-MAD, 4 runs (42 atoms): 36 to 68 s each on 16 vCPUs (AMD EPYC).", "rev-vdW-DF2 relaxation of a slab in VASP, with the learned potential PET-MAD choosing the steps, 9 runs (42 atoms): 363 to 1,081 s each on 16 vCPUs (AMD EPYC, Intel Xeon).", "rev-vdW-DF2 single point on a slab in VASP, with Bader's charges by critic2, 3 runs (42 atoms): 342 to 445 s each on 16 vCPUs (AMD EPYC, Intel Xeon).", "RPBE, BEEF-vdW and r²SCAN+rVV10 single points on a slab in VASP, 3 runs (42 atoms): 2,067 to 3,635 s each on 16 vCPUs (AMD EPYC).", "rev-vdW-DF2 test for spin in VASP, 3 runs (42 atoms): 726 to 1,821 s each on 16 vCPUs (AMD EPYC, Intel Xeon).", "rev-vdW-DF2 relaxation of a molecule, and its single points in four functionals, in VASP, 2 runs (2 atoms): 132 to 145 s each on 16 vCPUs (AMD EPYC)."]}